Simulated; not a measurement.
{"step": "Ru(cymene)(chd)* → Ru(cymene)* + chd*", "covered_by": "NH*, 10 in the cell, or 5.9 a nm²", "abbreviations": {"cymene": "p-cymene, C10H14", "chd": "1,3-cyclohexadiene, C6H8"}, "face": "Ru(10-15)", "about": "Part of a network of reactions for the thermal atomic layer deposition of Ru on itself. The slab was cut from the crystal at rev-vdW-DF2's lattice (a = 2.711, c = 4.276 Å), and is 7.2 Å thick, with its lowest 50% of atoms held. It has narrow (0001) terraces, between steps of both close-packed sorts. In rev-vdW-DF2's tests of this slab with Cl, CO and an adatom, a finer k-mesh than the energies' moved an energy of adsorption by up to 0.01 eV (0.6%), a wider cell (where the site was the same) by 0.01 eV (0.6%), and more held layers by 0.13 eV (7.0%), where the percentages are of those energies' mean size.", "method": "Plane-wave PAW DFT in our DFT code. rev-vdW-DF2 made the structures and vibrations, from starts that learned potentials proposed, and r²SCAN+rVV10, optB88-vdW and RPBE are single points on those structures. optB88-vdW is close kin to rev-vdW-DF2, so their agreement shows little. RPBE has no dispersion, so it binds large fragments too weakly, to the slab and to each other. A star marks what is adsorbed. Energies are electronic, with no zero-point energy unless they say so. PET-MAD ran with D3 dispersion. The slab is Ru100, with its lowest 50 atoms held, in a cell of 1.69 nm² by 25 Å, with a dipole correction. Its k-mesh is 2×2 shifted for structures and 2×2 shifted for energies, which are extrapolated from a Gaussian smearing of 0.2 eV. Each energy had a search for lower electronic states. rev-vdW-DF2's also tested for a magnet, and the other methods have spin only where it found one. In a bond or a structure the slab's atoms are marked (s) and the layer's (l), and z is from the slab's highest atom under the layer alone. Atoms count as bonded within 1.22 times the sum of their covalent radii plus 0.1 Å, and hollows of different stacking aren't told apart. Wavenumbers are with the slab held still, so by the reduced mass the stretch of a bond to one of its atoms is too low, by up to about half where that atom is much the lighter. The layer is held still too, so the stretch of a heavy atom's bond to one of its light atoms can be several times too low. The layer's copies are spectators, and whatever the equation names is added to them. Every structure has that same count, which stay whole on the slab but are arranged anew, and its energy is taken against the layer alone, as its own search arranged it, which needn't be the lowest way. What is added can squeeze the spectators into the rest of a small cell, which can cost more than on a wide face at this coverage. Only a metal atom that is added, bare or in a complex, may bond to spectators, and not if one of its ligands is their like. Any other bond to one counts as another species, and so as another step. Whether such a layer would form, or last at a process's temperature, isn't tested here. Each reactant and product is at its lowest found, in a cell of its own with the whole layer. But Ru(cymene)(chd)* was sought by landing the free molecule, so a lower form may lie behind a barrier. A path may pass through such a form, and the values still count from the given one.", "the_layer_alone_in_rev-vdW-DF2": {"copies_by_their_bonds": {"N to 3 Ru": 8, "N to 4 Ru": 2}}, "search": "The learned potential PET-MAD began 64 scans, tried tops in 144 further arrangements of the spectators, and refined the lowest. DFT tried 1 of its lowest paths, and a lower one may exist. Moves between sites, of the spectators too, are taken to be faster than the step.", "known_errors": ["Against 15 barriers of small molecules on Ru, Rh, Ir and NiAl, derived from measurements (three are those of functionals that match molecular beams, one of them RPBE), the mean absolute error was 0.41 eV (46% of the mean size) in rev-vdW-DF2, 0.50 (55%) in r²SCAN+rVV10, 0.35 (39%) in optB88-vdW and 0.16 (18%) in RPBE. On average rev-vdW-DF2 put the 7 from the gas 0.56 eV (77%) too low, the 5 splittings on the surface 0.29 eV (31%) too low and the 3 recombinations 0.28 eV (22%) too high. In rev-vdW-DF2, 29 differences between them of over 0.2 eV (0.87 on average) were 58% off, and 86% had the right sign. So rev-vdW-DF2 missed our pass mark (0.2 eV and 25%, with differences under 50% off and 85% right in sign). RPBE met it. Trends between faces are barely tested. No measured case had a halogen, a precursor or a large ligand, or was on Mo or a silicide.", "In all 26 whole reactions that were checked against tabulated enthalpies (of metal halides, carbonyls and RuO₄), all four methods put the way from the gaseous precursor to the film too far uphill, by a mean 1.6 to 1.9 eV a molecule (47% to 57% of the mean size). Their spread doesn't show this error, and how it's shared among the steps is unknown.", "That check is of clean faces. Among spectators only two values were checked, water's binding among O on Ru and CO's barrier to burning among O on Rh (with 0.44 of a layer, against the measured 0.5), and the mean absolute error was 0.18 eV (20% of the mean size) in rev-vdW-DF2, 0.33 (37%) in r²SCAN+rVV10, 0.18 (21%) in optB88-vdW and 0.27 (30%) in RPBE. These are too few for a pass.", "A lower arrangement may exist. A fragment that is no step's reactant has seldom had such a start.", "Of 161 random states and tops on covered faces, a search twice as long from another seed found one lower by over 0.1 eV for 29 (18%), by 1.12 eV at most, and only a higher one for 25. It found one for 1 of the 2 that had none.", "In 14 random cases with no spin in the narrower cells, VASP's r²SCAN+rVV10 gave the saddles' heights over their two ends within 0.008 eV of this program's on average (1.0% of their mean size), and 0.04 eV at worst."], "outcome": "The top is a saddle that was converged on DFT's forces, with a negative curvature along its mode. DFT relaxations from its two sides gave the structures before and after it. Those could stop at 0.05 eV/Å, so either may be a shelf and no true minimum.", "top_above_the_reactants_eV": {"covered": {"rev-vdW-DF2": 0.2, "r²SCAN+rVV10": 0.32, "optB88-vdW": 0.08, "RPBE": -0.22, "range": "0.54 eV, 263% of their mean size (0.24 eV without RPBE)"}, "clean": {"rev-vdW-DF2": 0.48, "r²SCAN+rVV10": 0.54, "optB88-vdW": 0.39, "RPBE": 0.23}}, "top_above_the_free_molecule_eV": {"covered": {"rev-vdW-DF2": -2.16, "r²SCAN+rVV10": -2.6, "optB88-vdW": -2.22, "RPBE": 1.6, "range": "4.20 eV, 196% of their mean size (0.44 eV without RPBE)", "signs": "differ, but only by RPBE's"}, "clean": {"rev-vdW-DF2": -5.18, "r²SCAN+rVV10": -5.86, "optB88-vdW": -5.12, "RPBE": -1.82}}, "rise_of_the_top_from_the_clean_face_eV": {"rev-vdW-DF2": 3.02, "r²SCAN+rVV10": 3.26, "optB88-vdW": 2.89, "RPBE": 3.43, "range": "0.54 eV, 17% of their mean size (0.37 eV without RPBE)", "signs": "agree"}, "entrance": "PET-MAD pressed the molecule through the layer onto the slab and lifted it off in several ways, and DFT relaxed only the highest point of the lowest one or two, with the height of its centre held and springs that keep its bonds from stretching far, which can raise it. A point whose layer then moved by over 0.8 Å is passed over, so the easiest way in may be lower. It lay 3.8 Å from the slab, and at -0.34 eV against the free molecule in rev-vdW-DF2. So no clear barrier over the gas was seen, but the potential may hide one further in.", "rates": {"about": "By transition-state theory, at kT/h over the highest in free energy of the top and the two sides, with no tunnelling, diffusion or count of equivalent paths. Where two fragments meet, a constant is per site, and is to be multiplied by both coverages. The adsorbate's atoms vibrate harmonically on a rigid slab, with imaginary modes and those under 50 cm⁻¹ raised to that, which understates the entropy of what is loosely bound. They leave out the layer's own vibrations and the entropy of its arrangements. The products apart have no energy here, so no rise to them is counted.", "°C": [200, 300, 400], "forward": {"rev-vdW-DF2_zero_point_change_to_the_top_eV": 0.05, "rev-vdW-DF2_prefactor_over_the_top_at_300_°C_per_s": "1.6e+13", "log10_rate_constant_per_s": {"rev-vdW-DF2": [10.6, 11.1, 11.4], "r²SCAN+rVV10": [9.3, 10.0, 10.5], "optB88-vdW": [11.8, 12.1, 12.3], "RPBE": [13.0, 13.1, 13.1], "range": [3.7, 3.1, 2.6], "range_without_RPBE": [2.5, 2.1, 1.8]}}, "from_the_gas": {"about": "Of an ideal gas that is trapped at every collision, and then either leaves or takes this step, on 15 sites a nm². It assumes a free way to where the path begins, which may be a ready hole in the layer, so the real chance may be orders of magnitude lower.", "collisions_per_site_and_s_at_10_Pa": [4500.0, 4100.0, 3800.0], "log10_chance_per_collision_if_the_way_in_is_free": {"rev-vdW-DF2": [0.0, 0.0, 0.0], "r²SCAN+rVV10": [0.0, 0.0, 0.0], "optB88-vdW": [0.0, 0.0, 0.0], "RPBE": [-25.8, -22.4, -20.0], "range": [25.8, 22.4, 20.0], "range_without_RPBE": [0.0, 0.0, 0.0]}}}, "in_rev-vdW-DF2": {"apart": {"Ru(cymene)(chd)*": "Ru to 5 Ru; C to 1 Ru (×8); C to 2 Ru"}, "along_the_path": {"before": {"eV_against_the_top_on_the_structures_mesh": -0.01, "parting_Ru1–C38_Å": 2.33, "bonded": "Ru to 5 Ru; C to 1 Ru (×7)"}, "top": {"eV_against_the_top_on_the_structures_mesh": 0.0, "parting_Ru1–C38_Å": 2.48, "bonded": "Ru to 5 Ru; C to 1 Ru (×7)"}, "after": {"eV_against_the_top_on_the_structures_mesh": -0.49, "parting_Ru1–C38_Å": 3.31, "bonded": "Ru to 5 Ru; C to 1 Ru (×8)"}}, "at_the_top": {"bonds_to_the_slab_Å": {"Ru1–Ru(s)": [2.54, 2.58, 2.65, 2.78, 2.87], "C6–Ru(s)": [2.3], "C7–Ru(s)": [2.29], "C9–Ru(s)": [2.23], "C11–Ru(s)": [2.29], "C26–Ru(s)": [2.25], "C28–Ru(s)": [2.19], "C30–Ru(s)": [2.17]}, "own_bonds_Å": {"C2–C6": 1.51, "C6–C7": 1.42, "C7–C9": 1.46, "C9–C11": 1.43, "C11–C12": 1.52, "C12–C14": 1.53, "C12–C18": 1.54, "Ru1–C22": 2.32, "C11–C22": 1.44, "Ru1–C24": 2.22, "C6–C24": 1.45, "C22–C24": 1.42, "C26–C28": 1.43, "C28–C30": 1.47, "C30–C32": 1.52, "C32–C35": 1.53, "Ru1–C38": 2.48, "C26–C38": 1.44, "C35–C38": 1.54}, "bader_charge_e": -0.69, "bader_charges_e": {"Ru1": 0.2, "C2": 0.03, "C6": -0.07, "C7": -0.11, "C9": -0.11, "C11": -0.08, "C12": 0.08, "C14": 0.01, "C18": 0.02, "C22": -0.1, "C24": -0.11, "C26": -0.12, "C28": -0.12, "C30": -0.12, "C32": 0.06, "C35": 0.04, "C38": -0.12}, "work_function_eV": {"the_layer_alone": 3.76, "with_it": 3.47}, "wavenumbers_cm-1": "55i 50 68 74 84 99 107 113 123 148 157 168 178 196 207 227 243 247 260 287 299 317 326 337 350 393 413 422 445 501 511 516 522 561 575 633 659 679 715 740 748 760 802 821 829 844 846 859 885 900 901 920 932 944 980 991 999 1013 1018 1037 1053 1080 1083 1119 1124 1140 1154 1163 1172 1198 1247 1273 1277 1289 1292 1308 1320 1322 1340 1348 1355 1358 1361 1397 1406 1407 1411 1414 1424 1433 1438 1441 1441 1452 1463 2847 2864 2888 2914 2929 2931 2937 2941 2948 2949 2954 2993 2998 3002 3004 3020 3032 3035 3049 3050 3073 3134", "to_the_nearest_spectators_Å": ["H29–H(l) 1.87", "H37–H(l) 1.93", "H31–H(l) 1.96"], "structure_Å": "Ru1 0.00 0.00 0.74; C2 3.35 -1.13 3.00; H3 4.40 -1.15 2.69; H4 2.90 -2.11 2.78; H5 3.31 -0.98 4.10; C6 2.59 -0.01 2.32; C7 3.27 1.17 1.91; H8 4.36 1.19 2.00; C9 2.58 2.46 1.89; H10 3.20 3.36 1.97; C11 1.20 2.56 2.27; C12 0.71 3.83 2.96; H13 1.25 4.67 2.49; C14 -0.79 4.07 2.80; H15 -1.06 5.08 3.15; H16 -1.37 3.35 3.40; H17 -1.12 3.97 1.75; C18 1.10 3.78 4.44; H19 0.80 4.72 4.95; H20 0.60 2.95 4.96; H21 2.19 3.66 4.57; C22 0.50 1.34 2.56; H23 -0.46 1.45 3.08; C24 1.17 0.09 2.62; H25 0.78 -0.68 3.28; C26 -2.89 -1.23 2.04; H27 -3.56 -0.39 2.24; C28 -3.45 -2.51 1.71; H29 -4.54 -2.63 1.69; C30 -2.64 -3.71 1.87; H31 -3.27 -4.62 1.95; C32 -1.69 -3.56 3.05; H33 -2.30 -3.43 3.96; H34 -1.09 -4.47 3.21; C35 -0.77 -2.34 2.88; H36 -0.30 -2.13 3.85; H37 0.05 -2.58 2.18; C38 -1.50 -1.08 2.39; H39 -1.36 -0.20 3.03; Ru(s) 0.80 0.50 -1.74; Ru(s) -1.78 0.68 -1.00; Ru(s) -0.52 -1.77 -1.00; Ru(s) 1.40 2.40 0.00; Ru(s) 2.68 0.03 0.02; Ru(s) -2.95 -1.53 -0.19; Ru(s) -1.76 -3.88 -0.10; H(l) -5.76 -1.50 0.84; H(l) 0.27 -4.44 1.70; H(l) -3.21 -6.23 0.84"}}, "notes": ["Where a top lies below the reactants or the products, the barrier is only the rise to the higher of those.", "In RPBE the reactant lies above the free molecule at this structure, so barriers and rates from that state mean little there."], "doubts": ["Some of these results are doubtful; see the notes after them."], "notes_on_the_results": {"doubts": ["Ru(cymene)(chd)* has a ring that lies on the surface, and holds its Ru by only one carbon, so it's well on the way to splitting.", "In rev-vdW-DF2 2 of 7 starts of Ru(cymene)(chd)* didn't stay as they were. The lowest of those became Ru(chd)* + cymene*, 0.55 eV above the given state, which may be short-lived.", "Ru(cymene)(chd)* on the clean face has a ring that lies on the slab, and holds its Ru by only one carbon, so it's well on the way to splitting."]}, "run_times": ["a search for a fragment's layers with the learned potential PET-MAD (170 atoms): 4,888 s on 16 vCPUs (AMD EPYC).", "anneals by molecular dynamics, and relaxations with a learned potential, and not DFT (120 atoms): 128 s on one shared H100.", "relaxations with a learned potential, and not DFT (120 atoms): 1 s on one shared H100.", "rev-vdW-DF2 relaxation of a slab in our DFT code, 5 runs (120 atoms): 234 to 548 s each on 16 vCPUs (AMD EPYC, Intel Xeon).", "rev-vdW-DF2 single point on a slab in our DFT code, with a search for lower electronic states, 4 runs (120 to 159 atoms): 63 to 1,597 s each on 16 vCPUs (AMD EPYC, Intel Xeon).", "a search for a fragment's poses with the learned potential PET-MAD (139 atoms): 2,611 s on 16 vCPUs (AMD EPYC).", "a search for a step's saddles with the learned potential PET-MAD, 2 runs (139 to 159 atoms): 2,301 to 10,306 s each on 16 vCPUs (AMD EPYC, Intel Xeon).", "a search for a fragment's poses among spectators with the learned potential PET-MAD (159 atoms): 2,622 s on 16 vCPUs (AMD EPYC).", "rev-vdW-DF2 search for a saddle and its ends in our DFT code, with the learned potential PET-MAD choosing the steps (159 atoms): 1,877 s on 16 vCPUs (Intel Xeon).", "r²SCAN+rVV10 single point on a slab in our DFT code, with a search for lower electronic states, 2 runs (120 to 159 atoms): 257 to 322 s each on 16 vCPUs (AMD EPYC).", "optB88-vdW single point on a slab in our DFT code, with a search for lower electronic states, 2 runs (120 to 159 atoms): 81 to 94 s each on 16 vCPUs (AMD EPYC).", "RPBE single point on a slab in our DFT code, with a search for lower electronic states, 2 runs (120 to 159 atoms): 59 to 81 s each on 16 vCPUs (AMD EPYC).", "rev-vdW-DF2 force constants of an adsorbate by finite differences in our DFT code, 7 runs (159 atoms): 1,578 to 4,432 s each on 16 vCPUs (AMD EPYC, Intel Xeon)."]}